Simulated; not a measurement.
{"material": "amorphous SiO₂/largely crystalline HfO₂ with an oxide layer of V, at 3.6×10¹⁴ cations/cm²", "family": "thinner and thicker dipole layers between amorphous silica and largely crystalline hafnia", "design": {"dopant": "V", "codopant": null, "share": 50, "cations": 4}, "added_cations_1e14_per_cm2": {"V": 3.63}, "method": "Learned potentials made this structure. NEP89 quenched the two films, and PET-MAD relaxed them, and then, with every mass set to 25 u, melted the middle of the stack at 5000 K, held it at 3200 K for 4.5 ps, cooled it to 1400 K in 9 ps and then to 100 K, and relaxed it. r²SCAN at 500 eV (PAW, Γ point, dipole correction) then relaxed it for up to 12 steps, towards 0.12 eV/Å. Atoms tagged 0 stayed where the potentials put them, and those tagged 2 moved as one body. The undoped stacks' and crystalline oxides' values were calculated beforehand in the DFT code, with the same PAW files. A threshold shift is the vacuum step of a blank, which is the same stack with a layer of HfO₂, less this stack's. The blank's layer has as many cations as this one. What HSE06 adds to the blank is taken from a blank with eight. No cell was tested for whether bonds still join the silica to the hafnia.", "check_against_measurements": "At this dose the method failed its check. With La, Al and Y, mean shifts from the blank were 0.165 V off, where predicting no shift gives 0.166, though the three came out in the measured order. From the stack with no layer, which wasn't the check's zero, they were 0.05 V off. The measured values were interpolated or scaled from other doses, and the other elements and quantities are unchecked at this one. No measured shift was compared for V.", "limits": "There is no silicon channel, gate metal or fixed charge, and the layer was put at the interface by hand. The potentials have no explicit long-range electrostatics. PET-MAD's energies favour large dipoles more than r²SCAN's do, so it probably exaggerates differences between layers. The slab's free faces can set its gap. The melt's height is fixed by an assumed volume for each oxide, which the added thickness mostly repeats.", "note": "This is one small glass. Its step scatters from glass to glass by 0.6 to 1.2 V, depending on the layer, so only the mean of many is a prediction. A state's shares are as the DFT code divides it among the atoms, and another division would give other shares.", "zero_of_the_shifts": "The blank only adds HfO₂ to HfO₂, which should shift nothing, yet its vacuum step lies 0.21 ± 0.05 V from that of the stack with no layer, for an unknown cause. So the zero of these shifts is unsure by about that much, and those from the blank were mostly more negative than the measured ones. This layer's mean shift is negative from the blank and positive from the stack with no layer, so the calculation doesn't show which way it moves a threshold.", "threshold_shift_of_all_cells_V": {"mean": -0.183, "standard_error": 0.064, "cells": 127, "mean_from_the_stack_with_no_layer": 0.032}, "r2SCAN": {"vacuum_step_hafnia_less_silica_eV": -2.374, "slab_gap_eV": 2.028, "highest_filled_state_shares": {"O": 0.96, "Si": 0.02, "Hf": 0.01, "V": 0.01}, "lowest_empty_state_shares": {"O": 0.21, "Si": 0.0, "Hf": 0.04, "V": 0.75}, "threshold_shift_V": 0.831, "largest_force_left_eV_per_angstrom": 0.072, "dopants": {"V": {"effective_coordination_number": 3.88, "oxygen_bond_angstrom": 1.743, "share_of_its_oxygens_on_Si": 0.17, "share_of_its_oxygens_on_Hf": 0.72}}, "Si_O_Si_bridges": 44, "oxygens_on_one_Si": 8, "O_O_bonds": 0}, "structure_from_the_learned_potentials": {"cell_angstrom": [10.5, 10.5, 28.0], "elements": "O Si Si Si O O O Si O O O O O O O Si O O Si Si O O Si O O Si O O Si O Si O Si O Si O O O Si O O O O O Si Si O O O Si O O O O Si O O Si O O O O O Si O Si O Si Si Si O O O O O Hf O Hf O O Hf Hf Hf Hf Hf O O O Hf O O O O Hf O Hf O O O O O O O O O O O O O Hf O Hf Hf O Hf Hf O O O O Hf Hf O O O Hf O O Hf O Hf Hf Hf O O O Hf O O O O Hf O O V V O O O O O V V O O O O O", "tags": "11101010011010101100010010001110100001111110111101101010100001010011101011112111111121212122222122121222122212212221111121112221112222112212212111111111111111", "positions_angstrom": [[9.496, 5.564, 13.773], [7.695, 8.925, 10.037], [1.276, 7.345, 11.784], [6.634, 8.382, 7.27], [4.728, 1.77, 12.345], [3.826, 2.789, 8.585], [8.573, 10.26, 9.976], [9.465, 2.589, 8.037], [0.504, 2.255, 7.574], [7.076, 6.491, 13.259], [0.691, 7.776, 10.346], [0.215, 10.23, 7.531], [7.052, 8.767, 11.508], [9.564, 5.928, 5.85], [7.303, 1.542, 11.453], [0.152, 10.073, 5.896], [0.537, 3.239, 11.334], [6.047, 3.778, 11.055], [8.408, 1.641, 5.601], [4.251, 2.934, 7.045], [5.741, 6.997, 7.272], [1.693, 0.667, 15.891], [5.97, 5.375, 7.192], [7.142, 5.053, 6.129], [6.111, 6.424, 10.864], [5.689, 0.572, 5.863], [8.088, 7.968, 6.726], [10.138, 7.206, 8.161], [0.856, 1.639, 11.257], [1.504, 5.713, 11.75], [5.765, 5.055, 10.1], [8.391, 1.663, 7.236], [3.238, 3.904, 9.629], [6.766, 9.087, 8.712], [2.854, 0.858, 5.908], [1.548, 0.157, 5.236], [4.211, 0.313, 5.193], [1.257, 1.046, 9.77], [9.954, 6.964, 9.696], [2.95, 3.404, 13.744], [4.196, 5.193, 9.711], [8.405, 6.986, 15.498], [1.735, 4.438, 9.354], [4.683, 4.481, 6.746], [8.027, 5.782, 14.368], [3.667, 7.927, 13.328], [5.143, 8.147, 12.811], [9.116, 2.299, 9.595], [3.076, 2.492, 5.983], [3.244, 2.445, 12.469], [9.962, 5.418, 10.178], [6.43, 4.784, 8.628], [8.504, 7.541, 9.988], [9.149, 4.119, 7.641], [6.382, 7.416, 12.123], [2.651, 0.53, 7.519], [2.665, 8.097, 12.074], [9.586, 7.378, 6.627], [9.504, 0.503, 5.202], [8.792, 3.213, 5.202], [6.974, 1.133, 5.012], [3.194, 3.299, 11.103], [6.045, 9.573, 6.357], [6.153, 2.503, 12.052], [5.433, 1.809, 6.899], [8.686, 4.574, 6.147], [9.941, 1.011, 11.727], [8.687, 1.181, 10.706], [0.81, 4.679, 10.692], [1.196, 0.878, 8.153], [6.567, 2.99, 13.539], [10.424, 8.464, 5.73], [9.698, 0.37, 17.959], [2.331, 8.298, 17.069], [1.273, 2.707, 19.314], [8.416, 6.768, 17.621], [10.136, 1.324, 21.173], [3.057, 3.924, 18.808], [4.817, 7.89, 19.207], [8.362, 2.765, 19.337], [4.902, 1.299, 17.588], [10.047, 4.116, 18.896], [10.327, 9.186, 18.862], [6.516, 9.342, 18.917], [6.636, 5.103, 22.561], [1.376, 5.2, 19.155], [4.888, 9.055, 22.926], [5.009, 2.736, 19.213], [4.888, 7.687, 21.455], [2.601, 4.822, 17.036], [3.132, 3.852, 20.975], [6.636, 6.571, 21.167], [10.14, 3.852, 20.978], [10.136, 5.101, 22.564], [3.134, 1.323, 21.17], [10.345, 7.159, 14.669], [4.884, 3.806, 22.926], [1.389, 9.052, 22.927], [4.746, 5.256, 18.887], [10.135, 6.571, 21.171], [4.837, 10.459, 19.231], [1.388, 3.805, 22.938], [1.386, 0.994, 22.988], [8.386, 0.998, 22.987], [10.16, 7.922, 17.316], [8.383, 6.25, 22.985], [6.643, 3.85, 20.978], [4.887, 0.996, 22.98], [3.076, 2.275, 17.579], [4.887, 2.437, 21.454], [6.644, 9.1, 20.972], [1.102, 1.484, 17.623], [1.386, 7.686, 21.453], [1.385, 6.248, 22.985], [8.387, 7.688, 21.453], [1.324, 6.456, 17.544], [7.01, 0.475, 17.904], [7.528, 4.528, 15.217], [8.368, 5.358, 19.189], [1.438, 7.883, 19.317], [10.136, 10.348, 22.558], [3.178, 9.248, 18.761], [1.53, 10.445, 18.872], [3.8, 10.205, 17.038], [3.138, 6.572, 21.171], [6.639, 10.352, 22.557], [10.138, 9.101, 20.971], [10.042, 5.469, 17.342], [6.724, 4.054, 18.876], [8.427, 8.251, 19.255], [1.386, 2.439, 21.462], [8.388, 2.441, 21.46], [3.136, 10.348, 22.557], [8.392, 3.806, 22.937], [4.316, 6.674, 16.559], [8.445, 1.303, 15.724], [3.135, 5.1, 22.562], [6.64, 1.322, 21.168], [6.614, 7.972, 17.476], [4.888, 6.248, 22.988], [8.39, 9.055, 22.928], [3.054, 4.952, 15.005], [3.136, 9.1, 20.97], [0.816, 8.97, 15.133], [2.265, 9.538, 15.703], [8.418, 1.642, 17.252], [2.065, 1.327, 12.293], [1.367, 6.182, 15.411], [3.588, 6.425, 13.888], [3.374, 9.111, 14.427], [0.192, 7.786, 12.871], [6.236, 3.223, 15.238], [5.299, 6.605, 17.81], [10.011, 2.756, 17.303], [4.924, 4.22, 15.464], [6.684, 5.556, 17.412], [7.022, 2.941, 17.17], [5.51, 1.708, 15.685]]}, "structure_after_r2SCAN": {"cell_angstrom": [10.5, 10.5, 28.0], "elements": "O Si Si Si O O O Si O O O O O O O Si O O Si Si O O Si O O Si O O Si O Si O Si O Si O O O Si O O O O O Si Si O O O Si O O O O Si O O Si O O O O O Si O Si O Si Si Si O O O O O Hf O Hf O O Hf Hf Hf Hf Hf O O O Hf O O O O Hf O Hf O O O O O O O O O O O O O Hf O Hf Hf O Hf Hf O O O O Hf Hf O O O Hf O O Hf O Hf Hf Hf O O O Hf O O O O Hf O O V V O O O O O V V O O O O O", "tags": "11101010011010101100010010001110100001111110111101101010100001010011101011112111111121212122222122121222122212212221111121112221112222112212212111111111111111", "positions_angstrom": [[9.772, 5.513, 13.755], [7.722, 8.916, 10.015], [1.466, 7.303, 11.75], [6.634, 8.382, 7.27], [4.754, 1.719, 12.337], [3.826, 2.789, 8.585], [8.635, 10.226, 9.944], [9.465, 2.589, 8.037], [0.504, 2.255, 7.574], [7.391, 6.463, 13.215], [0.739, 7.767, 10.384], [0.215, 10.23, 7.531], [7.064, 8.753, 11.483], [9.564, 5.928, 5.85], [7.29, 1.453, 11.375], [0.152, 10.073, 5.896], [0.553, 3.229, 11.331], [6.072, 3.731, 11.062], [8.408, 1.641, 5.601], [4.251, 2.934, 7.045], [5.741, 6.997, 7.272], [1.985, 0.551, 15.965], [5.97, 5.375, 7.192], [7.142, 5.053, 6.129], [6.187, 6.358, 10.915], [5.689, 0.572, 5.863], [8.088, 7.968, 6.726], [10.138, 7.206, 8.161], [0.86, 1.63, 11.258], [1.604, 5.671, 11.702], [5.794, 5.021, 10.116], [8.391, 1.663, 7.236], [3.26, 3.889, 9.645], [6.766, 9.087, 8.712], [2.854, 0.858, 5.908], [1.548, 0.157, 5.236], [4.211, 0.313, 5.193], [1.258, 1.034, 9.773], [10.0, 6.97, 9.704], [3.05, 3.319, 13.784], [4.221, 5.175, 9.762], [8.656, 6.832, 15.545], [1.76, 4.407, 9.343], [4.683, 4.481, 6.746], [8.292, 5.704, 14.334], [3.819, 7.808, 13.291], [5.357, 7.995, 12.992], [9.127, 2.294, 9.594], [3.076, 2.492, 5.983], [3.272, 2.398, 12.466], [10.004, 5.424, 10.188], [6.43, 4.784, 8.628], [8.548, 7.539, 10.014], [9.149, 4.119, 7.641], [6.55, 7.354, 12.144], [2.651, 0.53, 7.519], [2.929, 7.966, 11.947], [9.586, 7.378, 6.627], [9.504, 0.503, 5.202], [8.792, 3.213, 5.202], [6.974, 1.133, 5.012], [3.217, 3.271, 11.117], [6.045, 9.573, 6.357], [6.181, 2.425, 12.014], [5.433, 1.809, 6.899], [8.686, 4.574, 6.147], [9.941, 1.006, 11.726], [8.711, 1.148, 10.675], [0.842, 4.66, 10.678], [1.196, 0.878, 8.153], [6.69, 2.841, 13.503], [10.424, 8.464, 5.73], [9.969, 0.218, 18.038], [2.615, 8.13, 17.114], [1.536, 2.556, 19.376], [8.68, 6.612, 17.673], [10.408, 1.184, 21.231], [3.329, 3.787, 18.852], [5.09, 7.73, 19.251], [8.636, 2.619, 19.409], [5.145, 1.138, 17.637], [10.316, 3.956, 18.952], [10.586, 9.038, 18.92], [6.783, 9.199, 18.966], [6.908, 4.963, 22.62], [1.655, 5.044, 19.217], [5.159, 8.915, 22.984], [5.299, 2.592, 19.252], [5.16, 7.547, 21.514], [2.901, 4.707, 17.09], [3.404, 3.713, 21.034], [6.908, 6.431, 21.225], [10.411, 3.712, 21.037], [10.408, 4.962, 22.622], [3.406, 1.183, 21.228], [10.605, 7.075, 14.723], [5.155, 3.666, 22.984], [1.661, 8.912, 22.986], [5.023, 5.113, 18.916], [10.407, 6.431, 21.229], [5.093, 10.302, 19.282], [1.66, 3.665, 22.996], [1.657, 0.854, 23.046], [8.658, 0.858, 23.045], [10.42, 7.759, 17.389], [8.654, 6.11, 23.043], [6.915, 3.71, 21.036], [5.159, 0.856, 23.038], [3.338, 2.132, 17.653], [5.158, 2.297, 21.513], [6.915, 8.96, 21.03], [1.356, 1.327, 17.702], [1.657, 7.546, 21.511], [1.657, 6.108, 23.043], [8.659, 7.549, 21.512], [1.58, 6.304, 17.61], [7.26, 0.342, 17.963], [7.783, 4.401, 15.121], [8.627, 5.216, 19.253], [1.708, 7.732, 19.377], [10.408, 10.209, 22.617], [3.447, 9.082, 18.806], [1.804, 10.28, 18.922], [4.075, 10.034, 17.074], [3.41, 6.432, 21.229], [6.91, 10.212, 22.616], [10.41, 8.961, 21.03], [10.306, 5.306, 17.419], [7.003, 3.906, 18.918], [8.69, 8.105, 19.318], [1.657, 2.299, 21.52], [8.66, 2.301, 21.518], [3.407, 10.208, 22.615], [8.663, 3.666, 22.995], [4.624, 6.543, 16.569], [8.72, 1.104, 15.786], [3.407, 4.961, 22.62], [6.912, 1.183, 21.226], [6.885, 7.824, 17.529], [5.16, 6.108, 23.046], [8.661, 8.915, 22.987], [3.25, 4.849, 15.027], [3.407, 8.96, 21.029], [0.979, 8.89, 15.308], [2.487, 9.406, 15.768], [8.676, 1.498, 17.299], [2.068, 1.312, 12.3], [1.575, 6.046, 15.497], [3.649, 6.31, 13.849], [3.46, 8.977, 14.394], [0.558, 7.778, 12.982], [6.469, 3.144, 15.195], [5.585, 6.458, 17.836], [10.283, 2.599, 17.362], [5.167, 4.16, 15.378], [6.961, 5.393, 17.428], [7.381, 2.839, 17.198], [5.773, 1.658, 15.77]]}, "run_times": ["melt and quench of 2 cells with the learned potential PET-MAD, 64 runs (158 atoms): 4,164 to 5,514 s each on 4 vCPUs (AMD EPYC).", "r²SCAN relaxation, 128 runs (158 atoms): 107 to 878 s each on 16 vCPUs (AMD EPYC, Intel Xeon).", "HSE06 single point, 4 runs (158 atoms): 490 to 1,251 s each on 16 vCPUs (AMD EPYC, Intel Xeon)."]}